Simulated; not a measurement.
{"material": "amorphous SiO₂/largely crystalline HfO₂ with an oxide layer of 50% Ge and 50% La, at 3.6×10¹⁴ cations/cm²", "family": "thinner and thicker dipole layers between amorphous silica and largely crystalline hafnia", "design": {"dopant": "La", "codopant": "Ge", "share": 50, "cations": 4}, "added_cations_1e14_per_cm2": {"Ge": 1.81, "La": 1.81}, "method": "Learned potentials made this structure. NEP89 quenched the two films, and PET-MAD relaxed them, and then, with every mass set to 25 u, melted the middle of the stack at 5000 K, held it at 3200 K for 4.5 ps, cooled it to 1400 K in 9 ps and then to 100 K, and relaxed it. r²SCAN at 500 eV (PAW, Γ point, dipole correction) then relaxed it for up to 12 steps, towards 0.12 eV/Å. Atoms tagged 0 stayed where the potentials put them, and those tagged 2 moved as one body. The undoped stacks' and crystalline oxides' values were calculated beforehand in the DFT code, with the same PAW files. A threshold shift is the vacuum step of a blank, which is the same stack with a layer of HfO₂, less this stack's. The blank's layer has as many cations as this one. What HSE06 adds to the blank is taken from a blank with eight. No cell was tested for whether bonds still join the silica to the hafnia.", "check_against_measurements": "At this dose the method failed its check. With La, Al and Y, mean shifts from the blank were 0.165 V off, where predicting no shift gives 0.166, though the three came out in the measured order. From the stack with no layer, which wasn't the check's zero, they were 0.05 V off. The measured values were interpolated or scaled from other doses, and the other elements and quantities are unchecked at this one. No measured shift was compared for Ge. Measured with La alone, in other stacks: −55 mV for each 10¹⁴/cm² (Suarez-Segovia et al., IEEE Electron Device Letters), and −0.35 V from a cap of unknown dose (Sato et al., VLSI Symposium 2008).", "limits": "There is no silicon channel, gate metal or fixed charge, and the layer was put at the interface by hand. The potentials have no explicit long-range electrostatics. PET-MAD's energies favour large dipoles more than r²SCAN's do, so it probably exaggerates differences between layers. The slab's free faces can set its gap. The melt's height is fixed by an assumed volume for each oxide, which the added thickness mostly repeats.", "note": "This is one small glass. Its step scatters from glass to glass by 0.6 to 1.2 V, depending on the layer, so only the mean of many is a prediction. A state's shares are as the DFT code divides it among the atoms, and another division would give other shares.", "zero_of_the_shifts": "The blank only adds HfO₂ to HfO₂, which should shift nothing, yet its vacuum step lies 0.21 ± 0.05 V from that of the stack with no layer, for an unknown cause. So the zero of these shifts is unsure by about that much, and those from the blank were mostly more negative than the measured ones.", "threshold_shift_of_all_cells_V": {"mean": -0.225, "standard_error": 0.069, "cells": 127, "mean_from_the_stack_with_no_layer": -0.007}, "r2SCAN": {"vacuum_step_hafnia_less_silica_eV": -0.49, "slab_gap_eV": 3.791, "highest_filled_state_shares": {"Si": 0.0, "O": 0.96, "Hf": 0.04, "Ge": 0.0, "La": 0.0}, "lowest_empty_state_shares": {"Si": 0.02, "O": 0.53, "Hf": 0.18, "Ge": 0.12, "La": 0.14}, "threshold_shift_V": -0.521, "largest_force_left_eV_per_angstrom": 0.042, "dopants": {"Ge": {"effective_coordination_number": 3.97, "oxygen_bond_angstrom": 1.752, "share_of_its_oxygens_on_Si": 0.14, "share_of_its_oxygens_on_Hf": 0.71}, "La": {"effective_coordination_number": 5.12, "oxygen_bond_angstrom": 2.405, "share_of_its_oxygens_on_Si": 0.56, "share_of_its_oxygens_on_Hf": 0.56}}, "Si_O_Si_bridges": 44, "oxygens_on_one_Si": 8, "O_O_bonds": 0}, "structure_from_the_learned_potentials": {"cell_angstrom": [10.5, 10.5, 28.0], "elements": "Si O Si Si Si O O O O Si O O Si O O O O O Si O O Si O O Si Si O Si O Si O O O O Si O O Si O Si O O O Si Si O Si Si Si O Si O O O Si O O O O O O O O Si O O O O O Si O O Hf O Hf O O O O O O Hf O O O Hf Hf O Hf O O Hf Hf Hf O O Hf O Hf O O Hf Hf Hf O Hf O O O Hf O O Hf Hf Hf O O O O O O Hf O O Hf O O O O O O O O O O Hf O O Hf Hf O O O O O O O O O O Ge La O La Ge", "tags": "00001001110001000001110011011001110110111000011011000011100110111100100022121212221221212222211121112112212222112212212112211122222111111211111111111111111", "positions_angstrom": [[8.664, 9.329, 6.263], [10.185, 8.838, 6.202], [7.684, 6.596, 6.116], [7.259, 2.282, 8.542], [8.873, 9.202, 11.057], [2.057, 10.131, 6.184], [5.978, 1.662, 7.748], [2.812, 5.363, 11.165], [5.248, 4.038, 13.035], [2.74, 2.347, 9.137], [9.453, 3.037, 5.269], [3.985, 9.291, 7.659], [4.941, 5.082, 6.289], [10.119, 9.752, 10.146], [10.035, 4.465, 7.518], [1.264, 8.725, 8.248], [8.048, 9.364, 7.783], [1.68, 3.224, 8.315], [7.469, 8.053, 8.583], [4.059, 7.62, 11.881], [3.598, 7.253, 9.408], [3.537, 9.136, 11.46], [6.226, 5.941, 5.773], [8.746, 0.332, 5.653], [5.239, 4.381, 9.235], [3.942, 6.424, 10.774], [8.416, 2.32, 7.427], [8.339, 1.496, 11.272], [4.108, 3.196, 9.519], [5.539, 1.998, 6.202], [4.389, 0.881, 5.932], [0.555, 6.026, 12.375], [8.633, 5.724, 11.515], [7.707, 1.393, 9.786], [3.386, 0.126, 6.974], [7.394, 2.385, 12.222], [0.575, 4.725, 10.025], [2.026, 5.938, 6.137], [9.849, 2.071, 11.166], [4.714, 5.094, 14.148], [6.715, 3.706, 9.142], [6.88, 1.986, 5.28], [7.811, 8.13, 5.515], [4.512, 8.522, 8.96], [0.859, 4.606, 8.432], [2.048, 1.818, 10.519], [0.897, 2.03, 11.666], [1.22, 8.806, 6.626], [1.314, 4.909, 11.475], [5.234, 5.473, 10.456], [9.922, 4.499, 5.889], [8.8, 5.603, 5.494], [1.813, 5.718, 7.738], [5.887, 7.891, 8.442], [9.848, 6.757, 11.537], [1.234, 3.509, 12.274], [6.573, 6.693, 16.951], [4.932, 5.23, 7.893], [3.539, 5.602, 5.671], [4.566, 9.546, 10.23], [2.031, 9.029, 10.835], [0.9, 5.006, 5.373], [8.196, 10.459, 11.797], [0.821, 8.688, 9.799], [7.857, 8.318, 10.129], [9.39, 8.177, 12.209], [4.967, 3.49, 5.978], [1.839, 7.519, 5.884], [0.102, 7.258, 10.138], [8.409, 1.913, 5.856], [7.998, 6.759, 7.731], [3.024, 1.074, 8.217], [6.202, 5.206, 21.205], [7.314, 3.457, 20.914], [1.471, 10.399, 17.745], [10.036, 10.454, 20.717], [6.31, 5.252, 19.043], [7.645, 1.708, 22.728], [3.355, 5.917, 14.047], [4.836, 1.704, 22.68], [10.034, 3.45, 20.713], [3.538, 10.454, 22.304], [8.603, 0.658, 14.93], [2.066, 10.453, 20.912], [7.316, 10.459, 20.915], [7.786, 6.825, 18.655], [0.951, 1.704, 21.194], [3.735, 6.548, 16.842], [0.952, 8.704, 21.196], [2.394, 8.705, 22.726], [2.393, 1.706, 22.72], [8.79, 3.454, 22.302], [0.952, 5.203, 21.195], [7.403, 3.338, 18.628], [1.27, 1.616, 18.998], [3.324, 0.771, 17.157], [6.203, 8.708, 21.203], [8.684, 2.121, 17.739], [4.909, 5.106, 17.412], [4.718, 4.245, 15.534], [4.786, 10.457, 20.72], [0.857, 7.2, 18.147], [9.711, 5.037, 16.291], [8.79, 10.456, 22.303], [7.647, 5.205, 22.731], [9.778, 1.732, 16.127], [10.088, 1.705, 22.673], [4.837, 5.205, 22.679], [2.065, 6.954, 20.913], [6.2, 1.707, 21.204], [9.145, 3.534, 15.075], [6.902, 8.768, 14.78], [3.539, 6.953, 22.305], [3.536, 3.454, 22.304], [8.161, 0.084, 18.716], [10.033, 6.953, 20.713], [4.836, 8.704, 22.676], [1.021, 8.893, 19.138], [2.393, 5.204, 22.725], [6.771, 1.538, 19.218], [9.921, 0.025, 17.594], [8.792, 6.954, 22.304], [7.646, 8.71, 22.73], [7.43, 8.692, 19.136], [1.679, 3.465, 18.44], [8.648, 4.871, 17.97], [4.785, 6.954, 20.72], [10.088, 5.202, 22.67], [4.785, 3.454, 20.721], [2.065, 3.456, 20.908], [10.088, 8.699, 22.672], [1.156, 5.329, 18.997], [0.496, 3.431, 16.864], [1.839, 8.503, 16.9], [3.49, 3.632, 17.707], [2.474, 7.16, 15.393], [1.043, 0.729, 15.78], [7.314, 6.958, 20.92], [4.451, 2.085, 16.294], [2.21, 0.25, 14.194], [1.012, 0.915, 12.801], [5.819, 1.016, 15.006], [7.018, 10.269, 17.154], [2.33, 8.806, 14.309], [0.909, 6.154, 16.172], [3.686, 10.31, 12.556], [6.007, 3.238, 17.268], [9.47, 7.23, 17.671], [6.032, 6.135, 14.218], [8.537, 6.221, 15.006], [7.054, 7.117, 15.301], [5.122, 1.716, 12.773], [3.484, 1.842, 14.497], [7.813, 4.523, 13.185], [7.138, 10.41, 15.457]]}, "structure_after_r2SCAN": {"cell_angstrom": [10.5, 10.5, 28.0], "elements": "Si O Si Si Si O O O O Si O O Si O O O O O Si O O Si O O Si Si O Si O Si O O O O Si O O Si O Si O O O Si Si O Si Si Si O Si O O O Si O O O O O O O O Si O O O O O Si O O Hf O Hf O O O O O O Hf O O O Hf Hf O Hf O O Hf Hf Hf O O Hf O Hf O O Hf Hf Hf O Hf O O O Hf O O Hf Hf Hf O O O O O O Hf O O Hf O O O O O O O O O O Hf O O Hf Hf O O O O O O O O O O Ge La O La Ge", "tags": "00001001110001000001110011011001110110111000011011000011100110111100100022121212221221212222211121112112212222112212212112211122222111111211111111111111111", "positions_angstrom": [[8.664, 9.329, 6.263], [10.185, 8.838, 6.202], [7.684, 6.596, 6.116], [7.259, 2.282, 8.542], [8.886, 9.15, 11.056], [2.057, 10.131, 6.184], [5.978, 1.662, 7.748], [2.823, 5.31, 11.111], [5.239, 3.92, 12.94], [2.738, 2.347, 9.138], [9.453, 3.037, 5.269], [3.985, 9.291, 7.659], [4.941, 5.082, 6.289], [10.116, 9.719, 10.137], [10.035, 4.465, 7.518], [1.264, 8.725, 8.248], [8.048, 9.364, 7.783], [1.68, 3.224, 8.315], [7.469, 8.053, 8.583], [4.046, 7.583, 11.873], [3.597, 7.246, 9.395], [3.531, 9.097, 11.458], [6.226, 5.941, 5.773], [8.746, 0.332, 5.653], [5.239, 4.376, 9.232], [3.937, 6.402, 10.756], [8.416, 2.32, 7.427], [8.347, 1.438, 11.256], [4.11, 3.192, 9.482], [5.539, 1.998, 6.202], [4.389, 0.881, 5.932], [0.619, 6.02, 12.367], [8.704, 5.656, 11.515], [7.72, 1.375, 9.764], [3.386, 0.126, 6.974], [7.4, 2.302, 12.216], [0.57, 4.707, 10.022], [2.026, 5.938, 6.137], [9.856, 2.018, 11.16], [4.755, 4.969, 14.073], [6.719, 3.704, 9.134], [6.88, 1.986, 5.28], [7.811, 8.13, 5.515], [4.512, 8.522, 8.96], [0.859, 4.606, 8.432], [2.047, 1.805, 10.51], [0.902, 1.991, 11.669], [1.22, 8.806, 6.626], [1.33, 4.874, 11.466], [5.24, 5.471, 10.441], [9.922, 4.499, 5.889], [8.8, 5.603, 5.494], [1.813, 5.718, 7.738], [5.887, 7.891, 8.442], [9.887, 6.715, 11.535], [1.22, 3.48, 12.27], [6.555, 6.463, 16.906], [4.932, 5.23, 7.893], [3.539, 5.602, 5.671], [4.567, 9.526, 10.238], [2.03, 9.013, 10.826], [0.9, 5.006, 5.373], [8.194, 10.405, 11.775], [0.823, 8.666, 9.797], [7.866, 8.275, 10.125], [9.419, 8.133, 12.2], [4.967, 3.49, 5.978], [1.839, 7.519, 5.884], [0.124, 7.229, 10.128], [8.409, 1.913, 5.856], [7.998, 6.759, 7.731], [3.024, 1.074, 8.217], [5.974, 4.908, 21.125], [7.086, 3.158, 20.834], [1.355, 10.126, 17.708], [9.807, 10.156, 20.637], [6.226, 4.988, 18.984], [7.416, 1.409, 22.648], [3.373, 5.755, 13.991], [4.607, 1.405, 22.6], [9.806, 3.151, 20.633], [3.31, 10.155, 22.224], [8.528, 0.485, 14.893], [1.838, 10.154, 20.832], [7.087, 10.16, 20.835], [7.788, 6.52, 18.644], [0.722, 1.405, 21.114], [3.653, 6.315, 16.816], [0.724, 8.405, 21.116], [2.165, 8.406, 22.646], [2.165, 1.408, 22.64], [8.562, 3.155, 22.222], [0.724, 4.904, 21.115], [7.318, 3.053, 18.603], [1.128, 1.348, 18.944], [3.233, 0.537, 17.159], [5.975, 8.409, 21.123], [8.6, 1.833, 17.712], [4.882, 4.891, 17.328], [4.867, 4.126, 15.456], [4.558, 10.158, 20.641], [0.904, 6.906, 18.068], [9.689, 4.834, 16.297], [8.561, 10.158, 22.224], [7.418, 4.906, 22.651], [9.712, 1.531, 16.102], [9.859, 1.406, 22.593], [4.608, 4.907, 22.599], [1.836, 6.655, 20.833], [5.971, 1.408, 21.124], [9.089, 3.357, 15.052], [6.91, 8.572, 14.718], [3.31, 6.654, 22.225], [3.308, 3.155, 22.224], [8.1, -0.185, 18.687], [9.805, 6.654, 20.633], [4.608, 8.405, 22.596], [0.847, 8.592, 19.062], [2.165, 4.905, 22.645], [6.671, 1.25, 19.162], [9.836, -0.238, 17.516], [8.564, 6.656, 22.224], [7.418, 8.412, 22.65], [7.472, 8.39, 19.072], [1.638, 3.176, 18.391], [8.555, 4.572, 17.922], [4.557, 6.656, 20.64], [9.86, 4.904, 22.59], [4.557, 3.156, 20.641], [1.837, 3.157, 20.828], [9.86, 8.401, 22.592], [1.049, 5.011, 18.934], [0.428, 3.192, 16.844], [1.825, 8.28, 16.856], [3.404, 3.419, 17.557], [2.449, 6.976, 15.328], [0.972, 0.511, 15.757], [7.086, 6.659, 20.84], [4.371, 1.844, 16.336], [2.178, 0.113, 14.196], [1.029, 0.87, 12.795], [5.76, 0.782, 15.028], [6.961, 9.972, 17.125], [2.347, 8.668, 14.288], [0.912, 5.921, 16.078], [3.67, 10.253, 12.563], [5.912, 2.962, 17.267], [9.5, 6.836, 17.622], [6.051, 6.029, 14.102], [8.536, 6.039, 14.989], [7.05, 6.933, 15.272], [5.155, 1.608, 12.86], [3.435, 1.701, 14.539], [7.852, 4.422, 13.173], [7.1, 10.19, 15.442]]}, "run_times": ["melt and quench of 2 cells with the learned potential PET-MAD, 64 runs (155 atoms): 2,180 to 5,433 s each on 4 vCPUs (AMD EPYC, Intel Xeon).", "r²SCAN relaxation, 128 runs (155 atoms): 104 to 811 s each on 16 vCPUs (AMD EPYC, Intel Xeon).", "HSE06 single point, 4 runs (155 atoms): 494 to 588 s each on 16 vCPUs (AMD EPYC)."]}